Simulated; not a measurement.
{"formula": "C14H9BrO3S", "space_group": "P2_1", "property": "orbital make-up of the electronic states", "method": {"name": "r²SCAN+rVV10, with Löwdin's projections of the states", "program": "our DFT code", "known_error": "In our tests on 61 crystals, our DFT code and VASP agreed within 0.05 eV on a centre and 1 point on a share nine times in ten, but another choice of orbitals often changes a share by 10 to 60% of itself, and typically moves a centre by 0.1 eV, or by 0.3 for an early metal's d and 0.7 for a metal's p."}, "notes": ["Our DFT code projects the states on free atoms' orbitals, made orthogonal by Löwdin's method, and our own script averages over energy, so counts and shares are approximate.", "A shell's centre is the mean energy of the middle 80% of its filled states, over all its element's atoms, and its marks are the means around their 10% and 90% points. Its count includes its share of the bonds, so a formally empty shell has one too.", "What a shell has below the lowest energy that is counted, as in the 2s bands of N, O and F, is left out, so its count can be short.", "Energies are from the valence-band top, and states are counted down to −12 eV. A shell may have gaps between its marks, so its centre is a mean and needn't be a level. Weight in a distant band can pull a mark far out, and the centre too.", "The shares of the highest filled and the lowest empty state are means over any states that are degenerate with them. Those within 0.3 eV can differ, since a flatter band nearby can outweigh that state.", "The rest of the states lies in shells that aren't named, such as most elements' outer s, or in no orbital, as between the atoms.", "These states are calculated without spin–orbit coupling, which would split Br 4p.", "The remaining notes are on the crystal's structure and ground state.", "In a crystal of molecules, the gap in r²SCAN+rVV10 was typically 35 to 45% narrower than by G₀W₀ in our tests."], "structure": {"cell": {"a": 3.83, "b": 10.77, "c": 14.601, "beta": 95.36}, "sites": [["C", "2a", 0.0536, 0, 0.1934], ["C", "2a", 0.0635, 0.0742, 0.5193], ["C", "2a", 0.0698, 0.0138, 0.3595], ["C", "2a", 0.1427, 0.0597, 0.6138], ["C", "2a", 0.1491, 0.9345, 0.1114], ["C", "2a", 0.168, 0.9531, 0.285], ["C", "2a", 0.1662, 0.9877, 0.4552], ["C", "2a", 0.2183, 0.9024, 0.9459], ["C", "2a", 0.2911, 0.8203, 0.0914], ["C", "2a", 0.3271, 0.9542, 0.6415], ["C", "2a", 0.3307, 0.8013, -0.0026], ["C", "2a", 0.3561, 0.8804, 0.4859], ["C", "2a", 0.3905, 0.2997, 0.2786], ["C", "2a", 0.4295, 0.8668, 0.5789], ["H", "2a", 0.0833, 0.6548, 0.5065], ["H", "2a", 0.1003, 0.5938, 0.6538], ["H", "2a", 0.0608, 0.1267, 0.6629], ["H", "2a", 0.1205, 0.3076, 0.2484], ["H", "2a", 0.2258, 0.9154, 0.8728], ["H", "2a", 0.3398, 0.8733, 0.2912], ["H", "2a", 0.4353, 0.7176, 0.9696], ["H", "2a", 0.4427, 0.8122, 0.4383], ["H", "2a", 0.4655, 0.7282, 0.7553], ["O", "2a", 0.1173, 0.5977, 0.8184], ["O", "2a", 0.3953, 0.2722, 0.375], ["O", "2a", 0.4361, 0.9182, 0.7286], ["S", "2a", 0.0652, 0.0177, 0.0105], ["Br", "2a", 0.416, 0.6908, 0.1754]], "relaxed_in": "r²SCAN+rVV10", "starting_structure": "a measured one from the Crystallography Open Database"}, "values": {"filled_shells": {"C 2p": {"electrons_per_atom": 2.7, "centre_eV": -5.38, "lower_mark_eV": -9.8, "upper_mark_eV": -1.2}, "H 1s": {"electrons_per_atom": 0.7, "centre_eV": -6.36, "lower_mark_eV": -9.8, "upper_mark_eV": -3.6}, "O 2p": {"electrons_per_atom": 4.4, "centre_eV": -4.72, "lower_mark_eV": -9.2, "upper_mark_eV": -0.9}, "S 3p": {"electrons_per_atom": 3.6, "centre_eV": -3.55, "lower_mark_eV": -7.4, "upper_mark_eV": -0.9}, "Br 4p": {"electrons_per_atom": 5.0, "centre_eV": -2.99, "lower_mark_eV": -6.2, "upper_mark_eV": -1.3}}, "shares_within_0.3_eV_of_the_valence_band_top_percent": {"C 2p": 65, "O 2p": 29, "H 1s": 4, "Br 4p": 1, "the rest": 1}, "shares_within_0.3_eV_of_the_conduction_band_bottom_percent": {"C 2p": 75, "O 2p": 15, "S 3p": 5, "Br 4p": 1, "the rest": 3}, "shares_of_the_highest_filled_state_percent": {"C 2p": 75, "O 2p": 20, "H 1s": 3, "Br 4p": 1, "the rest": 1}, "shares_of_the_lowest_empty_state_percent": {"C 2p": 73, "O 2p": 17, "S 3p": 4, "H 1s": 1, "Br 4p": 1, "the rest": 4}}, "ground_state": {"method": "r²SCAN+rVV10", "program": "our DFT code", "energy_above_hull_meV_per_atom": 304, "magnetic_order": "none"}, "notes_on_the_results": {"notes": ["The remaining notes are on the crystal's structure and ground state.", "Its volume ends 7% smaller than in the measured structure from which it began. The calculation leaves out thermal and zero-point expansion."]}, "run_times": {"this_property": ["Our DFT code, r²SCAN+rVV10 single point with density of states (56 atoms, 63 k-points, 360-point k-mesh for the density of states): 3.4 min on 16 vCPUs (AMD EPYC)."]}}